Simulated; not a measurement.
{"material": "amorphous SiO₂/largely crystalline HfO₂ with an oxide layer of 75% Ti and 25% W", "family": "dipole layers between amorphous silica and largely crystalline hafnia", "design": {"dopant": "W", "codopant": "Ti", "share": 75}, "added_cations_1e14_per_cm2": {"Ti": 5.44, "W": 1.81}, "method": "Learned potentials made this structure. NEP89 quenched the two films, and PET-MAD relaxed them, and then, with every mass set to 25 u, melted the middle of the stack at 5000 K, held it at 3200 K for 4.5 ps, cooled it to 1400 K in 9 ps and then to 100 K, and relaxed it. r²SCAN at 500 eV (PAW, Γ point, dipole correction) then relaxed it for up to 12 steps, towards 0.12 eV/Å. Atoms tagged 0 stayed where the potentials put them, and those tagged 2 moved as one body. The undoped stacks' and crystalline oxides' values were calculated beforehand in the DFT code, with the same PAW files. A threshold shift is the vacuum step of a blank, which is the same stack with a layer of HfO₂, less this stack's.", "check_against_measurements": "This method missed its check: for six elements, differences between mean shifts were 0.32 V off, where 0.25 was allowed and predicting no change gives 0.44. That supports a large change's direction, and not its size. The other quantities are unchecked. Measured with Ti alone, in other stacks: about +0.25 V for 1 nm of its oxide (Maeng et al., Applied Physics Letters 96, 082905, 2010). No measured shift was compared for W.", "limits": "There is no silicon channel, gate metal or fixed charge, and the layer was put at the interface by hand. The potentials have no explicit long-range electrostatics. PET-MAD's energies favour large dipoles more than r²SCAN's do, so it probably exaggerates differences between layers. The slab's free faces can set its gap. The melt's height is fixed by an assumed volume for each oxide, which the added thickness mostly repeats.", "note": "This is one small glass. Its step scatters from glass to glass by 0.6 to 1.2 V, depending on the layer, so only the mean of many is a prediction. A state's shares are as the DFT code divides it among the atoms, and another division would give other shares.", "zero_of_the_shifts": "The blank only adds HfO₂ to HfO₂, which should shift nothing, yet its vacuum step lies 0.26 ± 0.05 V from that of the stack with no layer, for an unknown cause. So the zero of these shifts is unsure by about that much, and those from the blank were mostly more negative than the measured ones. This layer's mean shift is negative from the blank and positive from the stack with no layer, so the calculation doesn't show which way it moves a threshold.", "threshold_shift_of_all_cells_V": {"mean": -0.244, "standard_error": 0.078, "cells": 125, "mean_from_the_stack_with_no_layer": 0.011}, "r2SCAN": {"vacuum_step_hafnia_less_silica_eV": -0.976, "slab_gap_eV": 3.392, "highest_filled_state_shares": {"Si": 0.0, "O": 0.95, "Hf": 0.05, "Ti": 0.0, "W": 0.0}, "lowest_empty_state_shares": {"Si": 0.0, "O": 0.33, "Hf": 0.08, "Ti": 0.22, "W": 0.36}, "threshold_shift_V": -0.29, "largest_force_left_eV_per_angstrom": 0.103, "dopants": {"Ti": {"effective_coordination_number": 4.24, "oxygen_bond_angstrom": 1.857, "share_of_its_oxygens_on_Si": 0.42, "share_of_its_oxygens_on_Hf": 0.5}, "W": {"effective_coordination_number": 4.0, "oxygen_bond_angstrom": 1.783, "share_of_its_oxygens_on_Si": 0.25, "share_of_its_oxygens_on_Hf": 0.38}}, "Si_O_Si_bridges": 38, "oxygens_on_one_Si": 19, "O_O_bonds": 0}, "structure_from_the_learned_potentials": {"cell_angstrom": [10.5, 10.5, 29.0], "elements": "Si O Si O O O O O O Si O O Si O O O Si O O O Si O O O Si O O O O O Si O Si Si Si Si Si Si O O O O O Si Si O O O Si O O Si O Si Si O O Si O Si O O O O Si O O O O O Si O O O O Hf O O O O Hf O O Hf O Hf Hf O O O O O Hf O Hf O Hf O Hf Hf Hf O Hf O Hf O Hf O Hf O O Hf O O Hf O Hf O O O O O O Hf Hf Hf Hf O O O O Hf O O O O O O O O O Hf O O O O Ti O Ti W Ti Ti Ti Ti O O O O O O O O O O O O W O O O", "tags": "11010110011110111000000011111010111100011100100100101001100110111001000112222112122212121111211211121212221122211211221112111221122222221111221211111111111111111111111111", "positions_angstrom": [[9.18, 4.143, 12.547], [4.925, 8.141, 12.794], [9.562, 9.841, 6.355], [8.003, 9.376, 10.174], [8.583, 8.67, 5.747], [10.244, 3.102, 11.83], [1.872, 1.608, 12.138], [3.155, 3.699, 7.91], [9.185, 4.072, 5.65], [2.305, 5.593, 10.875], [3.614, 0.614, 9.596], [9.062, 6.995, 9.608], [7.723, 7.874, 9.543], [2.905, 9.26, 7.643], [2.174, 8.778, 10.053], [6.05, 3.27, 10.077], [2.915, 9.853, 9.136], [1.441, 1.63, 7.346], [7.373, 2.01, 5.83], [2.531, 6.176, 7.36], [7.741, 3.559, 6.281], [5.068, 5.57, 7.64], [2.299, 7.861, 5.419], [6.284, 1.317, 8.101], [1.975, 0.438, 13.266], [8.298, 0.514, 12.593], [1.919, 9.432, 12.631], [5.412, 5.103, 11.909], [8.499, 6.773, 15.738], [8.574, 0.166, 7.372], [8.458, 6.324, 17.288], [7.752, 3.458, 7.937], [1.696, 8.3, 11.542], [6.969, 2.508, 9.008], [6.124, 3.662, 11.689], [7.118, 6.602, 14.896], [7.122, 0.737, 6.845], [2.515, 6.272, 5.742], [0.587, 4.054, 7.365], [6.53, 7.29, 10.422], [1.32, 2.818, 9.668], [3.483, 5.58, 9.763], [2.121, 0.061, 5.442], [1.067, 1.28, 5.777], [3.024, 0.242, 17.215], [4.037, 5.784, 5.265], [10.129, 0.573, 5.442], [10.43, 0.246, 10.722], [3.575, 5.255, 8.194], [0.416, 9.106, 6.867], [6.102, 7.81, 15.282], [7.108, 8.424, 6.446], [7.289, 6.703, 13.277], [5.492, 5.781, 6.079], [1.964, 9.177, 6.316], [6.703, 5.058, 15.293], [4.471, 10.389, 16.589], [1.657, 3.068, 8.082], [7.347, 8.009, 8.005], [1.282, 2.881, 11.314], [0.887, 5.825, 10.086], [6.373, 9.893, 6.286], [2.505, 6.899, 11.832], [2.192, 4.2, 11.684], [10.097, 6.544, 10.759], [0.985, 2.749, 5.068], [1.237, 5.369, 5.194], [7.686, 3.657, 12.118], [6.233, 7.219, 5.813], [6.572, 4.59, 5.753], [0.334, 4.105, 5.765], [7.266, 0.129, 16.507], [5.999, 0.216, 14.191], [2.432, 8.203, 22.112], [0.669, 3.269, 23.927], [4.181, 7.089, 22.399], [5.926, 5.682, 21.913], [0.619, 1.907, 20.183], [5.171, 4.504, 18.831], [7.685, 0.462, 23.864], [6.121, 2.894, 19.618], [4.177, 3.273, 23.925], [0.675, 0.46, 23.87], [4.174, 1.838, 22.4], [0.359, 9.71, 19.823], [0.681, 7.086, 22.405], [9.283, 3.84, 19.576], [7.673, 3.272, 23.923], [0.485, 4.731, 19.97], [2.724, 0.166, 18.834], [7.74, 7.148, 20.375], [4.0, 6.584, 20.297], [9.423, 4.422, 23.5], [7.988, 2.004, 20.222], [6.004, 6.202, 19.617], [2.419, 0.426, 21.915], [9.554, 0.754, 19.216], [7.437, 4.498, 19.967], [2.595, 3.747, 16.266], [2.423, 4.421, 23.5], [2.441, 2.235, 19.343], [5.925, 2.954, 22.105], [2.302, 8.997, 20.012], [4.173, 5.713, 23.866], [0.671, 1.836, 22.398], [4.187, 8.521, 23.927], [9.405, 8.196, 19.853], [4.121, 9.372, 20.571], [5.926, 4.423, 23.494], [7.68, 8.522, 23.925], [5.931, 8.206, 22.104], [5.982, 9.64, 19.954], [0.888, 7.302, 20.328], [9.424, 5.682, 21.919], [2.176, 5.72, 19.711], [0.456, 8.036, 15.74], [9.434, 9.674, 23.496], [9.434, 8.204, 22.112], [4.25, 4.918, 16.414], [6.727, 2.857, 17.682], [10.024, 0.079, 17.346], [0.686, 8.518, 23.932], [1.787, 5.778, 16.379], [4.829, 9.107, 14.517], [9.384, 3.472, 15.97], [7.676, 1.838, 22.394], [5.934, 9.671, 23.495], [2.363, 7.598, 18.332], [9.516, 2.499, 18.124], [5.928, 0.429, 21.913], [7.672, 5.714, 23.872], [7.681, 7.089, 22.399], [4.177, 0.462, 23.868], [2.422, 2.95, 22.115], [9.429, 0.428, 21.909], [2.417, 5.678, 21.917], [9.322, 7.397, 18.103], [5.449, 2.461, 15.703], [8.159, 9.775, 19.665], [6.896, 6.009, 17.704], [0.675, 5.711, 23.877], [2.432, 9.671, 23.5], [1.976, 9.714, 16.585], [9.423, 2.956, 22.107], [2.84, 1.886, 17.24], [5.784, 8.076, 18.902], [5.857, 4.43, 16.816], [9.166, 4.873, 17.552], [5.992, 1.133, 17.001], [1.999, 7.531, 16.455], [7.842, 0.366, 14.646], [4.61, 1.972, 14.115], [0.076, 9.981, 15.766], [5.944, 6.833, 12.085], [9.401, 5.574, 11.808], [0.121, 7.904, 11.489], [5.338, 2.568, 12.571], [3.494, 0.378, 13.911], [3.317, 7.855, 15.324], [0.894, 0.542, 14.456], [9.362, 4.288, 14.127], [8.557, 1.895, 15.132], [3.22, 3.02, 14.523], [4.162, 2.304, 20.302], [0.74, 3.258, 15.952], [9.069, 9.587, 14.821], [8.741, 0.377, 10.902], [5.776, 0.825, 18.871], [8.158, 1.791, 9.9], [2.504, 4.064, 18.524]]}, "structure_after_r2SCAN": {"cell_angstrom": [10.5, 10.5, 29.0], "elements": "Si O Si O O O O O O Si O O Si O O O Si O O O Si O O O Si O O O O O Si O Si Si Si Si Si Si O O O O O Si Si O O O Si O O Si O Si Si O O Si O Si O O O O Si O O O O O Si O O O O Hf O O O O Hf O O Hf O Hf Hf O O O O O Hf O Hf O Hf O Hf Hf Hf O Hf O Hf O Hf O Hf O O Hf O O Hf O Hf O O O O O O Hf Hf Hf Hf O O O O Hf O O O O O O O O O Hf O O O O Ti O Ti W Ti Ti Ti Ti O O O O O O O O O O O O W O O O", "tags": "11010110011110111000000011111010111100011100100100101001100110111001000112222112122212121111211211121212221122211211221112111221122222221111221211111111111111111111111111", "positions_angstrom": [[9.263, 4.138, 12.532], [4.954, 8.226, 12.698], [9.562, 9.841, 6.355], [8.102, 9.3, 10.135], [8.583, 8.67, 5.747], [10.289, 3.054, 11.825], [1.97, 1.589, 12.028], [3.155, 3.699, 7.91], [9.185, 4.072, 5.65], [2.298, 5.597, 10.855], [3.741, 0.605, 9.558], [8.955, 6.827, 9.68], [7.7, 7.819, 9.537], [2.905, 9.26, 7.643], [2.312, 8.771, 10.06], [6.067, 3.351, 10.008], [3.007, 9.854, 9.128], [1.441, 1.63, 7.346], [7.373, 2.01, 5.83], [2.531, 6.176, 7.36], [7.741, 3.559, 6.281], [5.068, 5.57, 7.64], [2.299, 7.861, 5.419], [6.284, 1.317, 8.101], [2.099, 0.45, 13.175], [8.515, 0.44, 12.474], [1.91, 9.438, 12.596], [5.422, 5.126, 11.897], [8.737, 6.725, 15.449], [8.574, 0.166, 7.372], [8.739, 6.306, 17.008], [7.752, 3.458, 7.937], [1.719, 8.308, 11.502], [6.968, 2.51, 8.994], [6.201, 3.739, 11.608], [7.318, 6.696, 14.658], [7.122, 0.737, 6.845], [2.515, 6.272, 5.742], [0.587, 4.054, 7.365], [6.406, 7.332, 10.318], [1.325, 2.826, 9.652], [3.49, 5.592, 9.76], [2.121, 0.061, 5.442], [1.067, 1.28, 5.777], [3.222, 0.252, 16.996], [4.037, 5.784, 5.265], [10.129, 0.573, 5.442], [10.532, 0.279, 10.463], [3.575, 5.255, 8.194], [0.416, 9.106, 6.867], [6.407, 7.972, 15.097], [7.108, 8.424, 6.446], [7.407, 6.833, 13.027], [5.492, 5.781, 6.079], [1.964, 9.177, 6.316], [6.74, 5.203, 14.988], [4.675, 10.41, 16.381], [1.657, 3.068, 8.082], [7.347, 8.009, 8.005], [1.319, 2.877, 11.289], [0.903, 5.837, 10.024], [6.373, 9.893, 6.286], [2.468, 6.887, 11.839], [2.198, 4.209, 11.665], [10.127, 6.535, 10.751], [0.985, 2.749, 5.068], [1.237, 5.369, 5.194], [7.774, 3.796, 11.973], [6.233, 7.219, 5.813], [6.572, 4.59, 5.753], [0.334, 4.105, 5.765], [7.49, 0.053, 16.371], [6.167, 0.302, 14.107], [2.724, 8.224, 21.84], [0.961, 3.29, 23.655], [4.473, 7.11, 22.126], [6.219, 5.704, 21.64], [0.893, 1.934, 19.956], [5.457, 4.496, 18.547], [7.977, 0.484, 23.591], [6.419, 2.911, 19.329], [4.469, 3.294, 23.653], [0.968, 0.481, 23.597], [4.467, 1.859, 22.128], [0.64, 9.715, 19.623], [0.973, 7.107, 22.133], [9.582, 3.857, 19.393], [7.965, 3.293, 23.65], [0.789, 4.743, 19.732], [2.983, 0.175, 18.617], [8.035, 7.15, 20.101], [4.289, 6.599, 20.018], [9.716, 4.443, 23.228], [8.264, 2.013, 19.975], [6.3, 6.211, 19.326], [2.712, 0.447, 21.643], [9.825, 0.738, 19.055], [7.719, 4.51, 19.716], [2.808, 3.758, 16.061], [2.715, 4.442, 23.228], [2.722, 2.236, 19.128], [6.217, 2.975, 21.833], [2.587, 8.999, 19.767], [4.466, 5.734, 23.594], [0.963, 1.857, 22.126], [4.48, 8.542, 23.654], [9.693, 8.18, 19.574], [4.416, 9.384, 20.322], [6.218, 4.444, 23.222], [7.973, 8.543, 23.652], [6.224, 8.227, 21.831], [6.261, 9.655, 19.683], [1.164, 7.303, 20.064], [9.716, 5.703, 21.647], [2.473, 5.739, 19.439], [0.697, 8.015, 15.489], [9.726, 9.695, 23.224], [9.727, 8.225, 21.839], [4.427, 4.969, 16.196], [7.071, 2.869, 17.391], [10.246, 0.019, 17.197], [0.978, 8.54, 23.66], [1.976, 5.763, 16.234], [5.005, 9.169, 14.427], [9.608, 3.324, 15.922], [7.968, 1.859, 22.122], [6.226, 9.692, 23.223], [2.632, 7.626, 18.098], [9.812, 2.485, 17.944], [6.221, 0.45, 21.64], [7.964, 5.736, 23.6], [7.973, 7.11, 22.127], [4.47, 0.484, 23.596], [2.714, 2.971, 21.843], [9.722, 0.45, 21.636], [2.71, 5.699, 21.644], [9.59, 7.407, 17.811], [5.586, 2.55, 15.558], [8.433, 9.764, 19.45], [7.182, 6.003, 17.43], [0.967, 5.732, 23.605], [2.725, 9.692, 23.228], [2.197, 9.699, 16.374], [9.715, 2.977, 21.834], [3.018, 1.884, 17.011], [6.084, 8.092, 18.632], [6.045, 4.441, 16.516], [9.452, 4.874, 17.348], [6.25, 1.151, 16.758], [2.22, 7.514, 16.244], [8.057, 0.262, 14.501], [4.772, 1.965, 13.963], [0.271, 9.943, 15.602], [5.923, 6.883, 12.005], [9.654, 5.594, 11.937], [0.137, 7.97, 11.334], [5.517, 2.548, 12.442], [3.642, 0.369, 13.75], [3.565, 7.8, 15.142], [1.055, 0.616, 14.384], [9.35, 4.186, 14.12], [8.841, 1.728, 14.999], [3.388, 3.028, 14.3], [4.463, 2.321, 20.037], [0.963, 3.283, 15.736], [9.28, 9.48, 14.651], [8.855, 0.332, 10.764], [6.038, 0.854, 18.609], [8.132, 1.762, 9.888], [2.802, 4.048, 18.311]]}, "run_times": ["melt and quench of 2 cells with the learned potential PET-MAD, 64 runs (170 atoms): 3,708 to 6,446 s each on 4 vCPUs (AMD EPYC).", "r²SCAN relaxation, 128 runs (170 atoms): 111 to 1,023 s each on 16 vCPUs (AMD EPYC, Intel Xeon).", "HSE06 single point, 4 runs (170 atoms): 633 to 946 s each on 16 vCPUs (AMD EPYC, Intel Xeon)."]}